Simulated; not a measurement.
{"formula": "CaPdP", "space_group": "P-6m2", "property": "relaxed structure and formation energy", "method": {"name": "r²SCAN", "program": "dft", "known_error": "On compounds other than oxides and halides in our tests, it missed measured formation enthalpies by 0.06 eV per atom and volumes by 1.6% on average. Its competing phases and elements may have used any of our builds. Put on one zero, their energies agreed within 0.13 meV per atom in nine of ten, but about one magnetic run in fifty ended in another state."}, "notes": ["A learned potential took the relaxation's first steps, and DFT finished it. No distortion of lower symmetry was looked for, except any that an order of spins or orbitals brings, so the crystal may be unstable against one.", "The hull is built from a list of measured and predicted phases of these elements, in the same method. Most of those were relaxed by a learned potential and then loosely by DFT, which in a few left the potential's cell as it was.", "In our tests the cohesive energies of 22 transition metals missed by 0.4 eV per atom on average, and a compound carries its elements' errors in proportion.", "The states at the Fermi level are averaged over about 0.1 eV.", "The formation energy is relative to fcc Ca, fcc Pd (ferromagnetic in r²SCAN, unlike the real metal; the moments lower that metal by about 10 meV per Pd atom) and black P (measured enthalpies usually start from red P or else from white P, which lies higher)."], "values": {"formation_energy_eV_per_atom": -1.122, "energy_above_hull_meV_per_atom": 11, "cohesive_energy_eV_per_atom": 4.31, "band_gap_eV": 0.0, "states_at_fermi_level_per_eV_per_atom": 0.42, "unenhanced_sommerfeld_coefficient_mJ_per_K2_per_mol_of_atoms": 1.0, "density_g_per_cm3": 4.95, "volume_Å3_per_atom": 19.85, "magnetic_order": "none", "dimensions_of_bonding": 3, "is_polar": false, "nearest_neighbours_Å": {"Pd–P": 2.35, "Ca–Pd": 3.13}, "neighbours": {"Ca": "6 Pd at 3.13 Å and 6 P at 3.13 Å [CaP₆ trigonal prism]", "Pd": "3 P at 2.35 Å and 6 Ca at 3.13 Å [PdP₃ trigonal plane]", "P": "3 Pd at 2.35 Å and 6 Ca at 3.13 Å"}, "lowest_mixture_of_other_formulas": [{"formula": "Ca5Pd6P6", "space_group": "Pmma", "share_of_atoms": 0.735, "formation_energy_eV_per_atom": -1.083, "structure_is_from": "the Materials Project"}, {"formula": "Ca3P2", "space_group": "C2/m", "share_of_atoms": 0.154, "formation_energy_eV_per_atom": -1.334, "structure_is_from": "OQMD"}, {"formula": "Ca2Pd6P", "space_group": "R-3m", "share_of_atoms": 0.111, "formation_energy_eV_per_atom": -0.799, "structure_is_by_analogy": true}], "energy_above_that_mixture_meV_per_atom": -31}, "structure": {"cell": {"a": 4.072, "c": 4.146}, "sites": [["Ca", "1a", 0, 0, 0], ["Pd", "1d", "1/3", "2/3", 0.5], ["P", "1f", "2/3", "1/3", 0.5]], "relaxed_in": "r²SCAN", "before_relaxation": {"source": "a calculated one, made by putting other elements into a structure from the Materials Project or the Crystallography Open Database and relaxing it with the learned potential PET-OMat", "space_group": "P-6m2", "cell": {"a": 4.085, "c": 4.225}, "sites": [["Ca", "1a", 0, 0, 0], ["Pd", "1d", "1/3", "2/3", 0.5], ["P", "1f", "2/3", "1/3", 0.5]]}}, "notes_on_the_results": {"notes": ["Through its 6 P, Ca shares faces with 2 Ca, edges with 6 Ca and 6 Pd, and corners with 12 Ca (Ca–P–Ca 136°) and 6 Pd. Through its 3 P, Pd shares edges with 6 Ca, and corners with 6 Ca and 6 Pd (Pd–P–Pd 120°).", "The crystal lies 11 meV per atom above another structure of this formula, one built by analogy with a form of CaPtP, in space group Pmc2_1. That structure has a formation energy of −1.133 eV per atom and 19.8 Å³ per atom, and is listed with 12 atoms in its primitive cell. On its own mesh of k-points, that structure's gap is 0.1 eV in r²SCAN (a full calculation, which looks between those k-points, may find it up to 1 eV narrower, or closed).", "No lower state came from starting with parallel spins."]}, "run_times": {"relaxation_and_ground_state": ["The learned potential PET-MAD, first guess at the structure, which DFT may not use (3 atoms): 17 s on 4 vCPUs (AMD EPYC).", "r²SCAN single point, 4 runs (3 atoms): from 5 s (9×9×9 k-mesh, light settings) to 8 s (9×9×9 k-mesh, spin-polarised, light settings) on 4 vCPUs (Intel Xeon), summing to 26 s.", "r²SCAN relaxation, 2 runs (3 atoms): 7 s (9×9×9 k-mesh, 4 steps) and 26 s (16×16×16 k-mesh, 5 steps) on 4 vCPUs (Intel Xeon).", "r²SCAN single point with band energies (3 atoms, 10×10×10 k-mesh, bands at 278 k-points): 11 s on 4 vCPUs (Intel Xeon).", "Together these used 5.8 vCPU-minutes."]}}